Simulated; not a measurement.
{"formula": "Rb2Bi2(SeO3)3F2", "space_group": "Cm", "property": "large polarons", "method": {"name": "r²SCAN, by Fröhlich's model and Feynman's solution of it, from the band masses, the Born charges and the vibrations at Γ", "program": "dft", "known_error": "In our tests on six simple semiconductors and halides, the electrons' coupling lay within 20% of the value that follows from measurements in five (listed by Devreese, arXiv:cond-mat/0004497) and was half of it in CuCl (whose measured phonon we took from memory), and holes, edges of d or f bands and compounds of Pb, Bi or Po weren't tested."}, "notes": ["Spin–orbit coupling is left out. Where an edge is made of the levels of Bi or Se, other than s levels, it can change that carrier's mass severalfold, and the other values change with the mass.", "Masses are in electron masses, at the polar phonons' energy from each band edge, and α is the Fröhlich coupling. The model leaves out short-range forces, which can trap a carrier whatever its α.", "Here k is in the reciprocal vectors of the cell that is given.", "The remaining notes are on the crystal's structure and ground state.", "With spin–orbit coupling a gap in r²SCAN is usually too narrow, so it needn't be nearer the real one than the gap without."], "caution": "Some of these results are doubtful; see the notes after them.", "structure": {"cell": {"a": 13.189, "b": 5.971, "c": 7.719, "beta": 92.91}, "sites": [["Rb", "2a", 0, 0, 0], ["Rb", "2a", 0.4246, 0, 0.3419], ["Bi", "2a", 0.1151, 0, 0.5226], ["Bi", "2a", 0.7115, 0, 0.1821], ["Se", "2a", 0.3088, 0, 0.8973], ["Se", "2a", 0.6117, 0, 0.7498], ["Se", "2a", 0.8432, 0, 0.5623], ["O", "2a", 0.1878, 0, 0.8135], ["O", "2a", 0.5843, 0, 0.9635], ["O", "2a", 0.9415, 0, 0.4246], ["O", "4b", 0.0378, 0.2849, 0.6683], ["O", "4b", 0.2723, 0.2842, 0.4775], ["O", "4b", 0.3092, 0.2237, 0.0357], ["F", "4b", 0.0973, 0.2522, 0.2669]], "relaxed_in": "r²SCAN", "starting_structure": "a measured one from the Crystallography Open Database"}, "values": {"electron_frohlich_coupling": 3.59, "electron_polaron_binding_meV": 145, "electron_polaron_mass_m_e": 1.3, "hole_frohlich_coupling": null, "hole_polaron_binding_meV": null, "hole_polaron_mass_m_e": null, "mean_longitudinal_polar_phonon_meV": 38}, "ground_state": {"method": "r²SCAN", "program": "dft", "energy_above_hull_meV_per_atom": 0, "magnetic_order": "none"}, "notes_on_the_results": {"notes": ["ε∞ is 3.56 and ε₀ is 23.1, and 1/ε∞ − 1/ε₀, as a mean over directions, is 0.233. The longitudinal polar modes that screen most lie between 17 and 96 meV. One mean stands for them only roughly.", "Electrons, at the zone-boundary point k = (1, 0, 0): the conductivity mass is 0.57, and α uses ⟨√m⟩² = 0.59. Summed over the polar modes, α is 3.59, and with a mean phonon of 39 meV the length √(ħ/2mω) is 12.9 Å. The polaron is bound by 145 meV, and its mass is 1.3.", "Holes, at Γ: the conductivity mass is 2.8, and α uses ⟨√m⟩² = 3.3. Summed over the polar modes, α is 8.42, and with a mean phonon of 38 meV the length √(ħ/2mω) is 5.5 Å. The polaron is bound by 400 meV, and its mass is 240. With the band's anisotropy, the coupling is taken to add to the polaron's mass as α = 9.57 would in a round band. By direction and band, the masses run from about 1.7 to 13 or more, so one mass stands for them only roughly. The polaron's binding and mass are unsure, since so strongly coupled a carrier may well trap itself and hop, which a large polaron's model doesn't describe. None of these numbers for the holes counts as a value, since in r²SCAN another valley at the zone-boundary point k = (1, 0, 0), or a flat stretch of the band, lies within 0.05 eV of their edge, and the model leaves that out.", "The remaining notes are on the crystal's structure and ground state.", "Without spin–orbit coupling, a wide gap in r²SCAN of an oxide of Bi is typically within about 10% of the measured edge of absorption."]}, "run_times": {"this_property": ["r²SCAN DFPT Γ-point phonons, permittivity and Born charges with their ground state (18 atoms, 36 k-points, further k-points of its own for the field's response): 70 s on 16 vCPUs (AMD EPYC).", "r²SCAN single point with band energies, 2 runs (18 atoms, 36 k-points, bands at 105 k-points): 18 to 24 s each on 16 vCPUs (AMD EPYC).", "r²SCAN single point with band energies, 2 runs (18 atoms, 36 k-points, bands at 5 k-points): 15 to 18 s each on 4 vCPUs (AMD EPYC).", "Together these used 32 vCPU-minutes."]}}